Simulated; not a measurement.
{"formula": "Cs2TlScBr6", "space_group": "R-3", "property": "orbital make-up of the electronic states", "method": {"name": "r²SCAN+rVV10, with Löwdin's projections of the states", "program": "our DFT code", "known_error": "In our tests on 61 crystals, our DFT code and VASP agreed within 0.05 eV on a centre and 1 point on a share nine times in ten, but another choice of orbitals often changes a share by 10 to 60% of itself, and typically moves a centre by 0.1 eV, or by 0.3 for an early metal's d and 0.7 for a metal's p."}, "notes": ["Our DFT code projects the states on free atoms' orbitals, made orthogonal by Löwdin's method, and our own script averages over energy, so counts and shares are approximate.", "A shell's centre is the mean energy of the middle 80% of its filled states, over all its element's atoms, and its marks are the means around their 10% and 90% points. Its count includes its share of the bonds, so a formally empty shell has one too.", "Energies are from the valence-band top, and states are counted down to −17 eV. A shell may have gaps between its marks, so its centre is a mean and needn't be a level. Weight in a distant band can pull a mark far out, and the centre too.", "The shares of the highest filled and the lowest empty state are means over any states that are degenerate with them. Those within 0.3 eV can differ, since a flatter band nearby can outweigh that state.", "The rest of the states lies in shells that aren't named, such as most elements' outer s, or in no orbital, as between the atoms. Most metals' empty p shells aren't projected on, so their neighbours' counts and shares take in part of that weight.", "The empty d shell of Cs isn't projected on, so the other atoms' shares take in part of that weight.", "The d shell of Sc is wide enough to take in part of the neighbours' states, so its weight in the filled states can be too high.", "These states are calculated without spin–orbit coupling, which would split Br 4p, Cs 5p and Tl 6p.", "The remaining notes are on the crystal's structure and ground state.", "The gap of a halide in r²SCAN+rVV10 is typically 25 to 35% too narrow, by our tests.", "With spin–orbit coupling a gap in r²SCAN+rVV10 is usually too narrow, so it needn't be nearer the real one than the gap without."], "values": {"filled_shells": {"Cs 5p": {"electrons_per_atom": 6.0, "centre_eV": -7.03, "lower_mark_eV": -7.1, "upper_mark_eV": -7.0}, "Tl 6s": {"electrons_per_atom": 1.9, "centre_eV": -3.22, "lower_mark_eV": -4.8, "upper_mark_eV": -0.1}, "Tl 6p": {"electrons_per_atom": 0.9, "centre_eV": null, "lower_mark_eV": null, "upper_mark_eV": -1.2}, "Sc 3d": {"electrons_per_atom": 1.6, "centre_eV": null, "lower_mark_eV": null, "upper_mark_eV": -1.2}, "Br 4p": {"electrons_per_atom": 5.5, "centre_eV": -1.56, "lower_mark_eV": -2.8, "upper_mark_eV": -0.7}}, "shares_within_0.3_eV_of_the_valence_band_top_percent": {"Br 4p": 69, "Tl 6s": 25, "Sc 3d": 3, "the rest": 2}, "shares_within_0.3_eV_of_the_conduction_band_bottom_percent": {"Sc 3d": 85, "Br 4p": 8, "Tl 6p": 3, "the rest": 4}, "shares_of_the_highest_filled_state_percent": {"Br 4p": 67, "Tl 6s": 31, "the rest": 2}, "shares_of_the_lowest_empty_state_percent": {"Sc 3d": 77, "Tl 6p": 10, "Br 4p": 4, "the rest": 9}}, "structure": {"cell": {"a": 8.298, "c": 18.713}, "sites": [["Cs", "6c", 0, 0, 0.2479], ["Tl", "3a", 0, 0, 0], ["Sc", "3b", 0, 0, 0.5], ["Br", "18f", 0.04, 0.4585, 0.2476]], "relaxed_in": "r²SCAN+rVV10", "starting_structure": "a calculated one from the Open Quantum Materials Database"}, "ground_state": {"method": "r²SCAN+rVV10", "program": "our DFT code", "energy_above_hull_meV_per_atom": 25, "magnetic_order": "none"}, "notes_on_the_results": {"notes": ["Part of Tl 6p lies far down, among the s bands, which pull its lower mark down to −13.8 eV, and can pull its centre too, which comes out at −4.76 eV, so neither is given as a value.", "Part of Sc 3d lies far down, among the s bands, which pull its lower mark down to −9.0 eV, and can pull its centre too, which comes out at −2.31 eV, so neither is given as a value.", "The highest energy at which Cs 5p holds most of the states is −6.96 eV, and the next band begins 2.00 eV above that."]}, "run_times": {"this_property": ["Our DFT code, r²SCAN+rVV10 single point with density of states (10 atoms, 4×4×4 k-mesh, 9×9×9 k-mesh for the density of states): 39 s on 16 vCPUs (Intel Xeon)."]}}